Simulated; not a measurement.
{"formula": "Sc3N2S", "space_group": "P6_3/mmc", "property": "electric field gradients and quadrupole couplings", "method": {"name": "r²SCAN", "program": "dft", "known_error": "In our tests on 74 crystals, 83 quadrupole couplings of various elements lay typically 10% from the measured ones, and within 25% four times in five, though small ones can be far off."}, "notes": ["The gradients are for atoms at rest. Vzz is the tensor's principal value of largest size. A coupling is the size of eQVzz/h, for the isotope's tabulated quadrupole moment Q (Stone, IAEA, INDC(NDS)-0833, 2021). A site's number counts its element's sites in the structure's order."], "caution": "Some of these results are doubtful; see the notes after them.", "structure": {"cell": {"a": 3.302, "c": 16.915}, "sites": [["Sc", "2a", 0, 0, 0], ["Sc", "4f", "1/3", "2/3", 0.1447], ["N", "4f", "1/3", "2/3", 0.5784], ["S", "2b", 0, 0, 0.25]], "relaxed_in": "r²SCAN", "starting_structure": "a calculated one from the Open Quantum Materials Database"}, "values": {"sites": {"Sc1": {"Vzz_1e21_V_per_m2": 0.38, "asymmetry": 0.0, "Vzz_axis": "along c", "isotope": "45Sc", "quadrupole_coupling_size_MHz": 2.02, "highest_NQR_line_MHz": 0.433}, "Sc2": {"Vzz_1e21_V_per_m2": 0.42, "asymmetry": 0.0, "Vzz_axis": "along c", "isotope": "45Sc", "quadrupole_coupling_size_MHz": 2.26, "highest_NQR_line_MHz": 0.484}, "N": {"Vzz_1e21_V_per_m2": 0.28, "asymmetry": 0.0, "isotope": "14N", "quadrupole_coupling_size_MHz": 0.138, "highest_NQR_line_MHz": 0.103}, "S": {"Vzz_1e21_V_per_m2": 3.53, "asymmetry": 0.0, "isotope": "33S", "quadrupole_coupling_size_MHz": 5.92, "highest_NQR_line_MHz": 2.96}}}, "ground_state": {"method": "r²SCAN", "program": "dft", "energy_above_hull_meV_per_atom": 21, "magnetic_order": "none"}, "notes_on_the_results": {"notes": ["At N and S, a coarser mesh of k-points may change the gradient by up to a quarter, or by 0.04 × 10²¹ V/m² where it is small."]}, "run_times": {"this_property": ["r²SCAN single point with electric field gradients (12 atoms, 1,444 k-points): 7 s on 16 vCPUs (AMD EPYC).", "r²SCAN single point with electric field gradients (12 atoms, 675 k-points): 12 s on 4 vCPUs (AMD EPYC).", "Together these used 2.7 vCPU-minutes."]}}